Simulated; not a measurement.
{"formula": "CaTi(BO3)2", "space_group": "R-3", "property": "large polarons", "method": {"name": "r²SCAN, by Fröhlich's model and Feynman's solution of it, from the band masses, the Born charges and the vibrations at Γ", "program": "dft", "known_error": "In our tests on six simple semiconductors and halides, the electrons' coupling lay within 20% of the value that follows from measurements in five (listed by Devreese, arXiv:cond-mat/0004497) and was half of it in CuCl (whose measured phonon we took from memory), and holes, edges of d or f bands and compounds of Pb, Bi or Po weren't tested."}, "notes": ["Masses are in electron masses, at the polar phonons' energy from each band edge, and α is the Fröhlich coupling. The model leaves out short-range forces, which can trap a carrier whatever its α.", "Here k is in the reciprocal vectors of the cell that is given.", "The remaining notes are on the crystal's structure and ground state.", "In a wide-gap oxide of Ti, V, Nb, Ta, Mo or W, the gap in r²SCAN is typically 0 to 15% below the measured edge of absorption, by our tests."], "structure": {"cell": {"a": 4.816, "c": 15.602}, "sites": [["Ca", "3a", 0, 0, 0], ["Ti", "3b", 0, 0, 0.5], ["B", "6c", 0, 0, 0.2385], ["O", "18f", 0.0273, 0.4082, 0.9071]], "relaxed_in": "r²SCAN", "starting_structure": "a calculated one, made by putting other elements into a structure from the Materials Project or the Crystallography Open Database and relaxing it with the learned potential PET-OMat"}, "values": {"electron_frohlich_coupling": null, "electron_polaron_binding_meV": null, "electron_polaron_mass_m_e": null, "hole_frohlich_coupling": 3.7, "hole_polaron_binding_meV": 323, "hole_polaron_mass_m_e": null, "mean_longitudinal_polar_phonon_meV": 85}, "ground_state": {"method": "r²SCAN", "program": "dft", "energy_above_hull_meV_per_atom": 7, "magnetic_order": "none"}, "notes_on_the_results": {"notes": ["ε∞ is 3.81 and ε₀ is 14.4, and 1/ε∞ − 1/ε₀, as a mean over directions, is 0.193. The longitudinal polar modes that screen most lie between 61 and 172 meV.", "Electrons, at the zone-boundary point k = (0, 0.5, 1): the conductivity mass is 7.4, and α uses ⟨√m⟩² = 4.9. Summed over the polar modes, α is 5.69, and with a mean phonon of 83 meV the length √(ħ/2mω) is 3.1 Å. The polaron is bound by 524 meV, and its mass is 47. By direction and band, the masses run from about 2.8 to 12 or more, so one mass stands for them only roughly. The polaron's binding and mass are unsure, since so strongly coupled a carrier may well trap itself and hop, which a large polaron's model doesn't describe. Many carriers would lie further from the edge than the band was followed, so the conductivity mass and the polaron's mass are rough. None of these numbers for the electrons counts as a value, since in r²SCAN another valley at Γ, or a flat stretch of the band, lies within 0.05 eV of their edge, and the model leaves that out.", "Holes, at the zone-boundary point k = (0, 0.5, 1): the conductivity mass is 2.3, and α uses ⟨√m⟩² = 2.1. Summed over the polar modes, α is 3.70, and with a mean phonon of 83 meV the length √(ħ/2mω) is 4.7 Å. The polaron is bound by 323 meV, and its mass is 5.9. With the band's anisotropy, the coupling adds to the polaron's mass, to first order, as α = 4.20 would in a round band. By direction and band, the masses run from about 1.1 to 7.8 or more, so one mass stands for them only roughly. So heavy a carrier, with so short a length, may really be a small polaron, which this model doesn't describe. The band is no ellipsoid, and by a rough estimate its warping could change the polaron's mass by over a fifth. So the polaron's mass counts as no value.", "Each band within 0.12 eV of an edge is calculated out to 0.4 Å⁻¹ from it, and interpolated smoothly between the calculated directions. The conductivity mass is from the carriers' mean squared speed in those bands, by Boltzmann's weights. Their kT is set to two fifths of the phonons' energy, so that a parabolic band's current would be carried at that energy.", "For the coupling and the range of masses, a band is taken as a parabola in each direction, which understates α and the polaron's mass where it flattens further out. Where it doesn't reach the phonons' energy, the parabola is fitted where it comes nearest to that, and is rough. In the coupling, a split-off band counts by its Boltzmann factor at 300 K, or is left out if it's over 0.04 eV away and flat in some direction. A polaron's mass is the conductivity mass times the factor that Feynman's whole solution gives for the ellipsoid that best fits its band."]}, "run_times": {"this_property": ["r²SCAN DFPT Γ-point phonons, permittivity and Born charges with their ground state (10 atoms, 98 k-points, further k-points of its own for the field's response): 13 s on 16 vCPUs (AMD EPYC).", "r²SCAN single point with band energies, 7 runs (10 atoms, 98 k-points): from 5 s (bands at 19 k-points) to 12 s (bands at 189 k-points) on 4 vCPUs (AMD EPYC), summing to 52 s.", "r²SCAN single point with band energies, 3 runs (10 atoms, 98 k-points, bands at 19 k-points): 5 to 18 s each on 4 vCPUs (Intel Xeon), summing to 34 s.", "Together these used 9.2 vCPU-minutes."]}}